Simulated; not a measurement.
{"formula": "Ti2Mn3Si4", "space_group": "Cmce", "property": "relaxed structure and formation energy", "method": {"name": "r²SCAN", "program": "dft", "known_error": "On magnetic metals in our tests, it missed measured formation enthalpies by 0.08 eV per atom and volumes by 2% on average. Its competing phases and elements may have used any of our builds. Put on one zero, their energies agreed within 0.13 meV per atom in nine of ten, but about one magnetic run in fifty ended in another state."}, "notes": ["The hull is built from a list of measured and predicted phases of these elements, in the same method. Most of those were relaxed by a learned potential and then loosely by DFT, which in a few left the potential's cell as it was.", "In our tests the cohesive energies of 22 transition metals missed by 0.4 eV per atom on average, and a compound carries its elements' errors in proportion.", "The states at the Fermi level are averaged over about 0.1 eV.", "A label such as Mn1 counts that element's sites, in the structure's order.", "The formation energy is relative to ω-Ti (lower in r²SCAN than its usual form), antiferromagnetic δ-Mn (lower in r²SCAN than its usual form) and diamond Si.", "Our list of phases has no other structure of this formula, so none was compared.", "r²SCAN can give a metal moments that are too large, or that the real one lacks, and can choose the wrong order."], "caution": "Some of these results are doubtful; see the notes after them.", "structure": {"cell": {"a": 5.045, "b": 14.377, "c": 6.574}, "sites": [["Ti", "8f", 0, 0.0908, 0.3854], ["Mn", "4a", 0, 0, 0], ["Mn", "8e", 0.25, 0.2638, 0.25], ["Si", "8e", 0.25, 0.4336, 0.25], ["Si", "8f", 0, 0.164, 0.0248]], "relaxed_in": "r²SCAN", "before_relaxation": {"source": "a guess, made by putting other elements into a known structure and scaling its cell", "space_group": "Cmce", "cell": {"a": 5.168, "b": 13.67, "c": 6.853}, "sites": [["Ti", "8f", 0, 0.1047, 0.4021], ["Mn", "4a", 0, 0, 0], ["Mn", "8e", 0.25, 0.2724, 0.25], ["Si", "8e", 0.25, 0.4384, 0.25], ["Si", "8f", 0, 0.1826, 0.0219]]}}, "values": {"formation_energy_eV_per_atom": -0.431, "energy_above_hull_meV_per_atom": 131, "cohesive_energy_eV_per_atom": 4.62, "band_gap_eV": 0.0, "states_at_fermi_level_per_eV_per_atom": 0.51, "unenhanced_sommerfeld_coefficient_mJ_per_K2_per_mol_of_atoms": 1.19, "density_g_per_cm3": 5.19, "volume_Å3_per_atom": 13.24, "magnetic_order": "ferrimagnetic", "kind_of_order_is_decided_in_this_method": true, "net_moment_μB_per_formula_unit": 3.75, "dimensions_of_bonding": 3, "is_polar": false, "nearest_neighbours_Å": {"Mn–Si": 2.28, "Ti–Si": 2.59}, "neighbours": {"Ti": "7 Si at 2.59 to 2.80 Å, 5 Mn (1 at 2.85, 2 at 2.93 and 2 at 2.94 Å) and 3 Ti (1 at 3.01 and 2 at 3.09 Å)", "Mn1": "6 Si (4 at 2.28 and 2 at 2.36 Å) and 6 Ti (2 at 2.85 and 4 at 2.94 Å) [icosahedron]", "Mn2": "5 Si (2 at 2.42 and 3 at 2.44 Å), 2 Mn at 2.52 Å and 2 Ti at 2.93 Å", "Si1": "3 Mn (2 at 2.28 and 1 at 2.44 Å), 4 Si (2 at 2.52 and 2 at 2.61 Å) and 4 Ti (2 at 2.73 and 2 at 2.74 Å)", "Si2": "5 Mn (1 at 2.36, 2 at 2.42 and 2 at 2.44 Å), 3 Ti (1 at 2.59 and 2 at 2.80 Å) and 2 Si at 2.61 Å"}, "lowest_mixture_of_other_formulas": [{"formula": "Mn5Si3", "space_group": "P6_3/mcm", "share_of_atoms": 0.444, "formation_energy_eV_per_atom": -0.378, "structure_is_from": "the Materials Project"}, {"formula": "TiSi", "space_group": "Pnma", "share_of_atoms": 0.333, "formation_energy_eV_per_atom": -0.796, "structure_is_from": "the Materials Project"}, {"formula": "TiMnSi2", "space_group": "Pbam", "share_of_atoms": 0.222, "formation_energy_eV_per_atom": -0.58, "structure_is_from": "the Materials Project"}], "energy_above_that_mixture_meV_per_atom": 131}, "notes_on_the_results": {"notes": ["DFT reaches this structure both by itself and after a learned potential has taken the relaxation's first steps. No distortion of lower symmetry was looked for, except any that an order of spins or orbitals brings, so the crystal may be unstable against one.", "In a separate calculation of its elastic constants at 0 K, a strain lowered the structure's energy, so it came out mechanically unstable. These values are for it undistorted."]}, "run_times": {"relaxation_and_ground_state": ["The learned potential PET-OMat, first guess at the structure, which DFT may not use (18 atoms): 11 s on 4 vCPUs (AMD EPYC).", "r²SCAN single point (18 atoms, 48 k-points, spin-polarised): 10 min on 4 vCPUs (Intel Xeon).", "r²SCAN single point, 2 runs (18 atoms, spin-polarised, light settings): 50 s (160 k-points) and 66 s (200 k-points) on 16 vCPUs.", "r²SCAN relaxation, 4 runs (18 atoms, spin-polarised): from 13 s (72 k-points, 5 steps) to 83 s (160 k-points, 7 steps) on 16 vCPUs, summing to 3.7 min.", "r²SCAN single point, 2 runs (18 atoms): 21 s (200 k-points, light settings) and 35 s (48 k-points, spin-polarised) on 4 vCPUs (Intel Xeon).", "r²SCAN single point, 26 runs (spin-polarised): from 9 s (18 atoms, 192 k-points, light settings) to 2.9 min (36 atoms, 96 k-points, light settings) on 16 vCPUs, summing to 23 min.", "r²SCAN relaxation, 2 runs (18 atoms, spin-polarised): 4.1 min (160 k-points, 16 steps) and 12 min (144 k-points, 9 steps) on 16 vCPUs (AMD EPYC).", "r²SCAN relaxation, with its SCF unconverged (18 atoms, 144 k-points, spin-polarised, 1 step): 4.9 min on 16 vCPUs (Intel Xeon).", "r²SCAN single point with band energies (18 atoms, 420 k-points, bands at 190 k-points, spin-polarised): 36 s on 16 vCPUs (AMD EPYC).", "Together these used 14 vCPU-hours."]}}